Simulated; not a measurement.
{"formula": "Cu2GeSe3", "space_group": "Imm2", "property": "electric field gradients and quadrupole couplings", "method": {"name": "r²SCAN", "program": "dft", "known_error": "In our tests on 74 crystals, 83 quadrupole couplings of various elements lay typically 10% from the measured ones, and within 25% four times in five, though small ones can be far off."}, "notes": ["The gradients are for atoms at rest. Vzz is the tensor's principal value of largest size. A coupling is the size of eQVzz/h, for the isotope's tabulated quadrupole moment Q (Stone, IAEA, INDC(NDS)-0833, 2021). A site's number counts its element's sites in the structure's order.", "The remaining notes are on the crystal's structure and ground state.", "r²SCAN puts Cu's and Ag's filled d levels too high, so such a compound's gap is typically 0.6 to 1.1 eV too narrow, and can close."], "caution": "Some of these results are doubtful; see the notes after them.", "values": {"sites": {"Cu": {"Vzz_1e21_V_per_m2": 1.43, "asymmetry": 0.0, "Vzz_axis": "along b", "isotope": "63Cu", "quadrupole_coupling_size_MHz": 7.63, "highest_NQR_line_MHz": 3.82}, "Ge": {"Vzz_1e21_V_per_m2": -6.41, "asymmetry": 0.7, "isotope": "73Ge", "quadrupole_coupling_size_MHz": 30.4, "highest_NQR_line_MHz": 4.86}, "Se1": {"Vzz_1e21_V_per_m2": -28.2, "asymmetry": 0.76}, "Se2": {"Vzz_1e21_V_per_m2": 30.5, "asymmetry": 0.05}}}, "structure": {"cell": {"a": 3.986, "b": 11.728, "c": 5.537}, "sites": [["Cu", "4d", 0, 0.3327, 0], ["Ge", "2a", 0, 0, 0.0292], ["Se", "2b", 0, 0.5, 0.2548], ["Se", "4d", 0, 0.1698, 0.2629]], "relaxed_in": "r²SCAN", "starting_structure": "a calculated one from the Materials Project"}, "ground_state": {"method": "r²SCAN", "program": "dft", "energy_above_hull_meV_per_atom": 12, "magnetic_order": "none"}, "notes_on_the_results": {"notes": ["By Löwdin's projections, Cu's d orbitals hold 9.79 electrons, and dxy + dx²−y² − (dxz + dyz)/2 − dz² is +0.01, with z along the axis of Vzz. These counts move charge from anions to cations, so they compare only between sites with like neighbours, and to about 0.03 electron. A positive imbalance makes Vzz more positive, but uneven p orbitals, which aren't counted, often outweigh it.", "At Ge, Se1 and Se2, a coarser mesh of k-points may change the gradient by up to a quarter, or by 0.04 × 10²¹ V/m² where it is small."]}, "run_times": {"this_property": ["r²SCAN single point with electric field gradients, 2 runs (6 atoms): 27 s (1,536 k-points) and 35 s (3,000 k-points) on 16 vCPUs (Intel Xeon).", "r²SCAN single point (6 atoms, 648 k-points): 44 s on 4 vCPUs (Intel Xeon).", "Together these used 19 vCPU-minutes."]}}